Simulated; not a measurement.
{"title": "A matched pair for the selective deposition of Mo: MoO₂Cl₂, with hexyne as the inhibitor, on W(110) and on HfO₂", "precursor": "MoO₂Cl₂ [dichlorodioxomolybdenum]", "inhibitor": "hexyne [3-hexyne]", "co-reactant": "H₂ [hydrogen]", "series": ["Selective deposition: MoO₂Cl₂ [dichlorodioxomolybdenum], after hexyne [3-hexyne], on two surfaces. The first is each member in turn, and the second is amorphous HfO₂ with 6.7 OH per nm²", "Selective deposition: MoO₂Cl₂ [dichlorodioxomolybdenum], after each inhibitor, on two surfaces. The first is bare W(110), and the second is amorphous HfO₂ with 6.7 OH per nm²"], "method": "Plane-wave PAW DFT, on periodic slabs. Learned potentials quenched any glass and proposed the poses and paths, and r²SCAN+rVV10 refined the lowest, so it gives the structures, bond lengths and charges. The other functionals' energies are single points on those structures, with hybrids only where the slab has a gap. A lower pose or path may exist, and only a few sorts of first reaction were searched. On a layer those were up to three sorts at what is left of the surface, and one attack on the inhibitor.", "known_errors": "Such calculations failed our test of whether they predict a measured selectivity. A kinetic rule, which we fixed beforehand, turned their energies into a call of growth on one surface, on the other, or with no selectivity. It was right for 22 of 50 published cases (44%), where always saying “no selectivity” is right for 25. Of the 25 selective cases it got 6 and had 3 backwards, and it called 9 of the other 25 selective. Where all the functionals agreed it was right for 19 of 38. On 24 further cases it got 11, as does that same guess. This tests the slabs, the energies and that rule together, and says nothing of any one energy's accuracy. The simpler comparisons of rates that are given here weren't tested themselves, and neither they nor the methods' agreement should be read as a forecast of whether or where a film grows. Each surface is one small, ideal patch, which is taken to stay as it is. A rate is that of the most reactive site that was found, however scarce, so a face with few such sites can seem as reactive as one with many. Steps, grain boundaries, dirt, later reactions, the precursor's decomposition in the gas and the growth of nuclei are left out, so a ratio of first steps' rates isn't a film's selectivity. This method's transition states missed our check against measurements: r²SCAN+rVV10 put 18 of 19, mostly of small molecules on silicon and metals, lower against the gas than experiments do, and was off by 0.38 eV on average (76% of their mean size, or 3.7 decades in a rate at 250 °C), and rev-vdW-DF2 by 0.30 eV (59%). A second check judged r²SCAN+rVV10's mean errors by pass marks that we fixed beforehand. Its measurements are mostly of small molecules, and its desorptions mostly of weakly bound ones, near 200 K. The 55 free-energy barriers to desorption from metals were 22% off, mostly too high, which passes, but is no better than guessing one value for all (rev-vdW-DF2 was 30% off, mostly too low, and misses). Without Au and Ag r²SCAN+rVV10's error is 32%, which would miss. The 31 on bare oxides and graphite were 18% off, which passes (rev-vdW-DF2 was 29% off, and misses). The 20 prefactors of desorption were 1.5 decades off, mostly too high, which only just passes, but is no better than guessing one value for all. The 16 free-energy barriers to a first reaction on metals were 26% off, mostly too low, which misses (rev-vdW-DF2 was 26% off, mostly too low, and misses). The 14 free-energy barriers to a layer's decomposition on metals were 51% off, mostly too high, which misses, and is no better than guessing one value for all (rev-vdW-DF2 was 50% off, and misses). The worst was four times too high, in a perfect layer that left its fragments no free site, and 3 more layers gave no value. The 10 chances that a precursor reacts at a collision were 4.2 decades off, too high in 8, which misses, and is no better than guessing one value for all (rev-vdW-DF2 was 4.0 decades off, too high in 8, and misses). About half of those references are our estimates from the dose that saturates a face, whereas the calculation is for its best site. The 12 chances that H₂ or CH₄ reacts at a collision with a metal were 1.6 decades off, too high in 12, which passes (rev-vdW-DF2 was 1.0 decades off, too high in 10, and passes). The 43 full layers' densities were 27% off, which misses. On metals the outcome was right for 42 of 43 molecules that react on heating, and 18 of 27 that leave whole, which misses. Another 5 of its slowest cases hadn't ended. No rate was checked for a precursor of Mo, Ru or Hf, on a native oxide, or for any precursor on a layer.", "definitions": "Energies are electronic ones, in eV, with no zero-point term. A binding energy, a top and a reaction energy count from the surface and the molecule apart, and are negative where they lie lower. A reaction's top is its highest saddle, or what stands in for one, and its products may lie higher still. Its barrier is that top above the whole molecule's bound state, as it's given. No barrier was searched between that state and the gas or a path's start, so the desorption barrier is taken as the binding's size. A reaction's values are those of the site where its path was followed, and its product may lie lower at another. A table of the fastest reaction's rates takes each method's own fastest at each temperature. But on a layer each reaction's way in from the gas was followed too, and gives the top where it's the harder step. A layer's loss counts from the intact layer, with any co-reactant apart. It's that of one of the better-held molecules, so a weaker one may go sooner, and the last ones later. A method that has no value for it is given r²SCAN+rVV10's in the fates. Those and the uptakes are a freshly dosed layer's, before any co-reactant. A star marks what is bound to the surface, and ·H a molecule or ligand that has taken up a hydrogen.", "rates": {"about": "Rates are by transition-state theory, from each named method's energies on r²SCAN+rVV10's structures, with a value for each temperature. The spread is the range of the methods' logarithms. rev-vdW-DF2 and optB88-vdW are close kin, so their agreement shows little. Gases are ideal, with their translation, rigid rotation, symmetry number and spin. Calculated vibrations are r²SCAN+rVV10's harmonic ones, of the whole molecule and of the surface's light atoms that it engages. A small imaginary one counts as real, and any under 50 cm⁻¹ is raised to that. Vibrations from the clean face are r²SCAN+rVV10's harmonic ones for the same sort of state without the inhibitor, so they leave out any entropy that crowding takes. Estimated vibrations come from a rule of ours, which turns a gas's rigid motions into soft vibrations and is fitted to calculated ones, so their prefactors are only typical ones. On 919 calculated states, most of them outside that fit, it misses the free energy's thermal part by 12% on average (about 13-fold in a rate at 280 °C), and by far more with bulky ligands, so it's shifted to match a like calculated state where there is one. Every site is taken to cover 0.2 nm², to match the calculated one, to ignore its neighbours and to trap each molecule that strikes it while it's empty. Desorption follows from that by detailed balance. “At once” marks a constant over kT/h, about 10¹³ s⁻¹, where this theory fails and no spread is given. A reaction's rate is how fast an unreacted site is converted for good, if that were its only reaction. A product can fall back until its by-product leaves, or until a further step uses it up, which is assumed to take a second. Only the time that a site spends unreacted is counted, so a rate can exceed that step's. A reaction with no barrier, whose product lies below the bound molecule, is taken straight from the gas, with no wait as that molecule, so its rate is an upper limit. A layer's group that leaves as a molecule counts as lost only once it's in the gas. An H atom that splits off an arriving molecule on a metal is assumed not to return. The rate includes the wait for a molecule, so it can't exceed the collisions, and methods that all reach that limit may still differ on the barrier. Tunnelling, other conformers and a weakly bound molecule's free gliding are left out, so the spread isn't the whole error. These are single steps on an ideal face, and not rates of growth.", "celsius": [250, 400, 550], "pressures_Pa": {"precursor": 10, "inhibitor": 100, "co-reactant": 100}}, "surfaces": {"W(110)": {"is": "bare W(110)", "work_function_eV": {"r²SCAN+rVV10": 4.99}}, "HfO₂": {"is": "amorphous HfO₂ with 6.7 OH per nm²", "note": "This is one patch of 1.2 nm² of one glass, whose sites differ from each other and from other patches'.", "slab's_band_edges_from_the_vacuum_eV": {"r²SCAN+rVV10": {"highest_filled": -5.69, "lowest_empty": -1.4}, "HSE06-D3(BJ)": {"highest_filled": -6.39, "lowest_empty": -1.07}}}}, "precursor_on_the_clean_surfaces": {"W(110)": {"cell": "1.13 nm², 64 atoms before the gas, 3×3 k-points and 540 eV", "doubts": ["Some of these results are doubtful; see the notes after them."], "whole_molecule": {"held_by": "3 bonds between its Mo and the face's W, 2 bonds between its O and the face's W and 4 bonds between its Cl and the face's W", "shortest_distances_Å": {"its Mo to the face's W": 2.45, "its O to the face's W": 1.96, "its Cl to the face's W": 2.56}, "its_most_stretched_bond": "Mo–Cl, by 20%", "bader_charge_of_the_bound_molecule_e": -2.01, "binding_energy_eV": {"r²SCAN+rVV10": -5.16, "rev-vdW-DF2": -4.6, "optB88-vdW": -4.55, "spread": "0.61 eV (12%)"}, "vibrations": "calculated", "desorption": {"log10_prefactor_per_second_at_400_C": 17.7, "log10_rate_constant_per_second": {"r²SCAN+rVV10": [-30.8, -20.0, -13.1], "rev-vdW-DF2": [-25.4, -15.7, -9.7], "optB88-vdW": [-24.9, -15.4, -9.3], "spread": [5.9, 4.6, 3.8]}}}, "fastest_reaction_by_r²SCAN+rVV10_at_400_C": {"equation": "MoO₂Cl₂ → MoO₂Cl* + Cl*", "doubts": ["Some of these results are doubtful; see the notes after them."], "sort": "scission of its Mo–Cl bond", "bader_charge_of_the_gas's_atoms_at_its_end_e": -1.77, "reaction_energy_eV": {"r²SCAN+rVV10": -5.53, "rev-vdW-DF2": -4.95, "optB88-vdW": -4.9, "spread": "0.63 eV (11%)"}, "vibrations": "calculated", "notes_on_the_results": {"doubts": ["No barrier was found on the path to its product, so its rate is an upper limit.", "Its reaction energy is that of a lower form of the product, to which no way was calculated."]}}, "other_reactions": [{"doubts": ["Some of these results are doubtful; see the notes after them."], "r²SCAN+rVV10": {"reaction_energy_eV": -6.31}, "notes_on_the_results": {"doubts": ["Another proposed path, which might be lower, came to nothing in DFT.", "One of its bonds parts where no saddle was located, so its saddle is that of another stage.", "Bonds other than its own changed too, and the energies include that.", "Its reaction energy is that of a lower form of the product, to which no way was calculated."]}}], "notes_on_the_results": {"doubts": ["The bound molecule has a bond far longer than in the gas (Mo–Cl, by 20%), so it's only loosely called whole."]}}, "HfO₂": {"cell": "1.19 nm², 105 atoms before the gas, 1×1 k-points and 540 eV", "doubts": ["Some of these results are doubtful; see the notes after them."], "whole_molecule": {"held_by": "2 bonds between its Mo and the face's O, 1 bond between its O and the face's Hf, 1 hydrogen bond between its Cl and the face's H and 1 hydrogen bond between its O and the face's H", "shortest_distances_Å": {"its Mo to the face's O": 2.07, "its O to the face's Hf": 2.21, "its Cl to the face's H": 2.14}, "its_most_stretched_bond": "Mo–Cl, by 9%", "bader_charge_of_the_bound_molecule_e": -0.22, "binding_energy_eV": {"r²SCAN+rVV10": -1.92, "rev-vdW-DF2": -1.5, "optB88-vdW": -1.7, "HSE06-D3(BJ)": -1.88, "ωB97M-V": -1.86, "spread": "0.42 eV (22%)"}, "vibrations": "calculated", "desorption": {"log10_prefactor_per_second_at_400_C": 18.1, "log10_rate_constant_per_second": {"r²SCAN+rVV10": [0.8, 4.7, 7.1], "rev-vdW-DF2": [4.8, 7.8, 9.7], "optB88-vdW": [3.0, 6.4, 8.5], "HSE06-D3(BJ)": [1.3, 5.0, 7.4], "ωB97M-V": [1.4, 5.1, 7.5], "spread": [4.0, 3.1, 2.6]}}}, "fastest_reaction_by_r²SCAN+rVV10_at_400_C": {"equation": "O–H* + MoO₂Cl₂ → O–MoO₂Cl* + HCl", "doubts": ["Some of these results are doubtful; see the notes after them."], "sort": "exchange of its Cl with the face's O–H", "lengths_at_its_top_Å": {"O–H, parting": 1.37, "H–Cl, forming": 1.44, "Mo–O, forming": 1.89}, "reaction_energy_with_the_by_product_in_the_gas_eV": {"r²SCAN+rVV10": -1.02, "rev-vdW-DF2": -0.77, "optB88-vdW": -0.89, "HSE06-D3(BJ)": -1.1, "ωB97M-V": -1.01, "spread": "0.33 eV (32%)"}, "the_same_with_the_product_settled_to_a_lower_form_which_the_rates_do_not_use_eV": {"r²SCAN+rVV10": -1.22, "rev-vdW-DF2": -0.93, "optB88-vdW": -1.05, "HSE06-D3(BJ)": -1.31, "ωB97M-V": -1.21, "spread": "0.38 eV (31%)"}, "desorption_barrier_of_the_by_product_eV": {"r²SCAN+rVV10": 0.36, "rev-vdW-DF2": 0.33, "optB88-vdW": 0.36, "HSE06-D3(BJ)": 0.38, "ωB97M-V": 0.28, "spread": "0.10 eV (28%)"}, "vibrations": "calculated", "log10_prefactor_per_second_at_400_C": 12.4, "notes_on_the_results": {"doubts": ["An approximate top stands in for its transition state, so its rate is rough.", "Its top is a saddle that a separate search of ours found, and wasn't converged again here."]}}, "other_reactions": [{"equation": "MoO₂Cl₂ → MoO₂Cl* + Cl*", "doubts": ["Some of these results are doubtful; see the notes after them."], "r²SCAN+rVV10": {"reaction_energy_eV": -1.87}, "notes_on_the_results": {"doubts": ["At 400 °C its product mostly falls back.", "One of its bonds parts where no saddle was located, so its saddle is that of another stage.", "Its saddle is very loose, or another motion's."]}}, {"equation": "O–H* + MoO₂Cl₂ → O–MoOCl₂(OH)*", "doubts": ["Some of these results are doubtful; see the notes after them."], "r²SCAN+rVV10": {"reaction_energy_eV": -1.96}, "notes_on_the_results": {"doubts": ["At 400 °C its product mostly falls back.", "Its reaction energy is that of a lower form of the product, to which no way was calculated."]}}], "notes_on_the_results": {"doubts": ["D3's coefficients for Mo switch near these structures, by a step of about 0.09 eV for each such atom, so HSE06-D3(BJ)'s values are less sure."]}}}, "inhibitor_on_the_clean_surfaces": {"W(110)": {"cell": "1.13 nm², 64 atoms before the gas, 3×3 k-points and 510 eV", "whole_molecule": {"held_by": "6 bonds between its C and the face's W", "shortest_distances_Å": {"its C to the face's W": 2.14}, "its_most_stretched_bond": "C–C, by 18%", "bader_charge_of_the_bound_molecule_e": -1.23, "binding_energy_eV": {"r²SCAN+rVV10": -5.03, "rev-vdW-DF2": -4.49, "optB88-vdW": -4.3, "spread": "0.73 eV (15%)"}, "vibrations": "calculated", "desorption": {"log10_prefactor_per_second_at_400_C": 18.8, "log10_rate_constant_per_second": {"r²SCAN+rVV10": [-29.2, -18.5, -11.7], "rev-vdW-DF2": [-24.0, -14.4, -8.4], "optB88-vdW": [-22.2, -13.0, -7.2], "spread": [7.0, 5.5, 4.5]}}}, "fastest_reaction_by_r²SCAN+rVV10_at_400_C": {"equation": "hexyne → C₆H₉* + H*, by C–H scission", "doubts": ["Some of these results are doubtful; see the notes after them."], "sort": "scission of one of its C–H bonds", "lengths_at_its_top_Å": {"C–H, parting": 1.64}, "bader_charge_of_the_gas's_atoms_at_its_end_e": -1.89, "reaction_energy_eV": {"r²SCAN+rVV10": -5.15, "rev-vdW-DF2": -4.57, "optB88-vdW": -4.35, "spread": "0.80 eV (16%)"}, "vibrations": "calculated", "log10_prefactor_per_second_at_400_C": 13.5, "notes_on_the_results": {"doubts": ["By r²SCAN+rVV10 at 400 °C its H could return within a second, so its rate holds only if that H is carried off.", "Its reaction energy is that of a lower form of the product, to which no way was calculated."]}}}, "HfO₂": {"cell": "1.19 nm², 105 atoms before the gas, 1×1 k-points and 540 eV", "whole_molecule": {"held_by": "no bond or hydrogen bond, going by distances", "shortest_distances_Å": {"its C to the face's Hf": 2.91}, "bader_charge_of_the_bound_molecule_e": 0.02, "binding_energy_eV": {"r²SCAN+rVV10": -0.95, "rev-vdW-DF2": -0.77, "optB88-vdW": -1.01, "HSE06-D3(BJ)": -1.05, "ωB97M-V": -1.04, "spread": "0.28 eV (29%)"}, "vibrations": "calculated", "desorption": {"log10_prefactor_per_second_at_400_C": 16.7, "log10_rate_constant_per_second": {"r²SCAN+rVV10": [8.8, 10.6, 11.7], "rev-vdW-DF2": [10.6, 12.0, 12.8], "optB88-vdW": [8.3, 10.2, 11.3], "HSE06-D3(BJ)": [7.9, 9.9, 11.1], "ωB97M-V": [8.0, 10.0, 11.2], "spread": [2.7, 2.1, 1.7]}}}, "fastest_reaction_by_r²SCAN+rVV10_at_400_C": {"equation": "O–H* + hexyne → O–(hexyne·H)*", "doubts": ["Some of these results are doubtful; see the notes after them."], "sort": "addition of the face's O–H across its C≡C bond", "lengths_at_its_top_Å": {"O–H, parting": 0.99, "O–H, forming": 1.73, "O–C, forming": 2.08}, "bader_charge_of_the_gas's_atoms_at_its_end_e": 0.55, "reaction_energy_eV": {"r²SCAN+rVV10": -1.93, "rev-vdW-DF2": -1.78, "optB88-vdW": -1.92, "HSE06-D3(BJ)": -2.05, "ωB97M-V": -1.83, "spread": "0.27 eV (14%)"}, "vibrations": "calculated", "log10_prefactor_per_second_at_400_C": 10.8, "notes_on_the_results": {"doubts": ["Its top is that of an earlier step, on the one way that DFT traced back from its path's start, and another way might be lower."]}}}}, "inhibitor_layers": {"W(110)": {"form": "a layer of C₆H₉ from hexyne, held by C–W bonds (hexyne → C₆H₉* + ½ H₂)", "molecules_in_the_cell": 5, "molecules_per_nm2": 3.4, "height_Å": 4.8, "bonds_to_the_face": {"C–W": {"for_each_molecule": 7.0, "mean_Å": 2.26}}, "share_of_the_face_hidden_from_above": 0.96, "widest_opening_from_above_Å": 1.0, "widest_opening_with_one_missing_Å": 3.5, "energy_of_adding_the_first_eV": {"r²SCAN+rVV10": -4.07, "rev-vdW-DF2": -3.72, "optB88-vdW": -3.58, "spread": "0.49 eV (12%)"}, "loss_by_H₂": {"equation": "C₆H₉* + H₂ → hexyne + H*", "doubts": ["Some of these results are doubtful; see the notes after them."], "note": "In r²SCAN+rVV10 its top is crossed far faster than this, and the rate is set by the escape of what leaves.", "reaction_energy_with_the_by_product_adsorbed_eV": {"rev-vdW-DF2": -1.12, "optB88-vdW": -1.06}, "reaction_energy_with_the_by_product_in_the_gas_eV": {"r²SCAN+rVV10": 2.86, "rev-vdW-DF2": 2.62, "optB88-vdW": 2.58, "spread": "0.28 eV (10%)"}, "vibrations": "calculated", "log10_rate_per_molecule_per_second": {"rev-vdW-DF2": [-17.3, -10.0, -6.4], "optB88-vdW": [-16.1, -9.7, -6.1]}, "notes_on_the_results": {"doubts": ["Its path passes through a minimum at -1.36 eV in r²SCAN+rVV10, and its rate includes the wait there, with another state's vibrations standing in for that minimum's.", "A stretch of its way has no located saddle, and a higher one may lie there.", "Its saddle is very loose, or another motion's.", "The layer is crowded, in that its weakest molecule gains 1.1 eV less than a lone one in r²SCAN+rVV10. Any one molecule's loss can relieve that, so a fast loss may only thin the layer."]}}}, "HfO₂": {"no_layer": "No layer was built, since by r²SCAN+rVV10 the whole molecule leaves within a second even at 100 °C, and no reaction that was found would leave a lasting product within an hour at 1 kPa and up to 400 °C."}}, "precursor_on_a_full_layer": {"W(110)": {"cell": "1.48 nm², with 159 atoms in the slab and its layer, 2×2 k-points and a cutoff of 540 eV", "not_searched": ["No attack on the inhibitor was searched, since none of the usual sorts suits it and this precursor."], "whole_molecule": {"held_by": "no bond or hydrogen bond, going by distances", "shortest_distances_Å": {"its Cl to an inhibitor's H": 2.88}, "height_of_its_Mo_above_the_undisturbed_layer's_highest_heavy_atom_Å": 2.3, "bader_charge_of_the_bound_molecule_e": -0.34, "binding_energy_eV": {"r²SCAN+rVV10": -0.61, "rev-vdW-DF2": -0.51, "optB88-vdW": -0.68, "spread": "0.17 eV (28%)"}, "vibrations": "estimated", "desorption": {"log10_prefactor_per_second_at_400_C": 16.4, "log10_rate_constant_per_second": {"r²SCAN+rVV10": [11.9, 12.9, "at once"], "rev-vdW-DF2": [12.9, "at once", "at once"], "optB88-vdW": [11.3, 12.5, 13.2], "spread": [1.6, null, null]}}}}}, "precursor_on_a_layer_with_one_molecule_missing": {"W(110)": {"cell": "1.48 nm², with 144 atoms in the slab and its layer, 2×2 k-points and a cutoff of 540 eV", "not_searched": ["No further reaction was searched, since in the learned potential the precursor reacts freely with the face itself."], "whole_molecule": {"held_by": "bonding of its Mo to the face's W, bonding of its O to the face's W and bonding of its Cl to the face's W", "shortest_distances_Å": {"its Mo to the face's W": 2.57, "its O to the face's W": 1.95}, "height_of_its_Mo_above_the_undisturbed_layer's_highest_heavy_atom_Å": -2.0, "bader_charge_of_the_bound_molecule_e": -1.96, "binding_energy_eV": {"r²SCAN+rVV10": -4.78, "rev-vdW-DF2": -4.27, "optB88-vdW": -4.31, "spread": "0.51 eV (11%)"}, "vibrations": "estimated", "desorption": {"log10_prefactor_per_second_at_400_C": 18.0, "log10_rate_constant_per_second": {"r²SCAN+rVV10": [-26.9, -16.8, -10.5], "rev-vdW-DF2": [-21.9, -13.0, -7.4], "optB88-vdW": [-22.3, -13.3, -7.6], "spread": [5.0, 3.8, 3.1]}}}, "fastest_reaction_by_r²SCAN+rVV10_at_400_C": {"equation": "MoO₂Cl₂ → its products* (Mo–Cl parted)", "doubts": ["Some of these results are doubtful; see the notes after them."], "sort": "the reaction of a pose as DFT relaxed it", "reaction_energy_eV": {"r²SCAN+rVV10": -5.07, "rev-vdW-DF2": -4.53, "optB88-vdW": -4.53, "spread": "0.54 eV (11%)"}, "vibrations": "estimated", "notes_on_the_results": {"doubts": ["No barrier was found on the path to its product, so its rate is an upper limit.", "That nothing hinders its way from the gas is the learned potential's finding alone."]}}, "other_reactions": [{"equation": "MoO₂Cl₂ → MoO₂Cl* + Cl*", "doubts": ["Some of these results are doubtful; see the notes after them."], "r²SCAN+rVV10": {"reaction_energy_eV": -5.07}, "notes_on_the_results": {"doubts": ["At 400 °C its product mostly falls back.", "Its saddle wasn't followed down to the reactants and the products."]}}]}}, "comparison": {"about": "These are calculated steps on ideal slabs, and no forecast of whether or where a film grows, even where the methods agree. A rule that we built on such steps called 22 of 50 published cases of selective deposition rightly (44%), where always saying “no selectivity” gets 25. What follows comes from the same states as the rates above. The precursor's uptake is how often an empty site gains it for at least a second. Where the bound molecule stays that long, every collision is assumed to count, less any that a calculated saddle before that state turns back. Otherwise it's the collisions times the chance of its likeliest reaction that leaves its central atom there. It has a range where a product can fall back or carry that atom off, or where the whole molecule, if it ignored its neighbours, would fill most sites but leaves within a second, as the further step that uses that state up takes a second or no time. Where r²SCAN+rVV10 has a by-product leave within that second, its calculated exit is the further step, and gives no range. By our own criterion the inhibitor stays where a lone molecule takes the layer's form within 100 s at 100 Pa, and then can't return to the gas within a second. A form that loses an H to a metal, or an acidic one to a bare metallic nitride's N or a metal's adsorbed O (whose hop to the metal is assumed), stays instead unless it's over 0.2 eV uphill in free energy, with that H adsorbed or gone as H₂ at 0.1 Pa, and always where we lack the H's energy. The layer is then taken to be complete, unless heat removes one of its molecules, or takes one over the top of a scission on a metal (other than a β hydrogen's), within a second, which may only thin it, and the precursor then has no rate. Nor has it where a form that wouldn't last crosses such a top, or loses one of two fragments other than H, sooner than it returns to the gas. Otherwise, where no form stays the surface is taken to be clean, though a few molecules may still break there, and where only another form does, whose layer wasn't calculated, the precursor has no rate. A layer is full by our own cut-off on what a further molecule gains, and a missing molecule's site is as it was before the inhibitor came. Further bonds, cross-links and reactions of a molecule's leftover ligands are left out, and only a few sorts of loss were searched. A form that has given off a by-product is assumed not to return, though on a hydroxylated oxide it might, by taking a neighbouring OH's proton.", "the_inhibitor's_fate": {"W(110)": {"note": "These leave out its decomposition, which has no calculated rate.", "r²SCAN+rVV10": ["stays unless it decomposes", "stays unless it decomposes", "stays unless it decomposes"], "rev-vdW-DF2": ["stays unless it decomposes", "stays unless it decomposes", "stays unless it decomposes"], "optB88-vdW": ["stays unless it decomposes", "stays unless it decomposes", "stays unless it decomposes"]}, "HfO₂": {"r²SCAN+rVV10": ["reacts too slowly to stay", "reacts too slowly to stay", "reacts too slowly to stay"], "rev-vdW-DF2": ["reacts too slowly to stay", "reacts too slowly to stay", "reacts too slowly to stay"], "optB88-vdW": ["reacts too slowly to stay", "reacts too slowly to stay", "reacts too slowly to stay"], "HSE06-D3(BJ)": ["reacts too slowly to stay", "reacts too slowly to stay", "reacts too slowly to stay"], "ωB97M-V": ["reacts too slowly to stay", "reacts too slowly to stay", "reacts too slowly to stay"]}}, "log10_of_the_precursor's_uptake_on_W(110)_over_that_on_HfO₂": {"without the inhibitor": {"r²SCAN+rVV10": [0.0, 0.0, 0.0], "rev-vdW-DF2": [0.0, 0.0, 0.1], "optB88-vdW": [0.0, 0.0, 0.0], "spread": [0.0, 0.0, 0.1]}}, "at_400_C": {"the inhibitor": "By r²SCAN+rVV10, on W(110) the inhibitor stays unless it decomposes, and on HfO₂ it reacts too slowly to stay. On W(110) no rate is given for the layer's loss by heat.", "without the inhibitor": "By r²SCAN+rVV10, on W(110) the precursor binds by 5.2 eV and stays, and is assumed to be taken up at every collision, which is an upper limit, as any barrier on its way in is left out. On W(110) its bound state already has a bond far longer than in the gas, and so is partly reacted. On HfO₂ the precursor is taken up by reacting (O–H* + MoO₂Cl₂ → O–MoO₂Cl* + HCl), at very roughly 10^4 s⁻¹. On HfO₂ the top is approximate, so the rate is rough. Its calculated uptake is within tenfold on the two by all 3 methods. It's over 1 s⁻¹ on both by all 3 methods."}}}